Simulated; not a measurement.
{"property": "core-level binding energies and their shifts (XPS)", "surface": "hydroxylated bixbyite In₂O₃(111), with 3.4 bridging OH per nm²", "species": "What this step leaves on the surface.", "step": "Oxidant's insertion, on hydroxylated bixbyite In₂O₃(111), with 3.4 bridging OH per nm²: first InMe₃ binds at O–H and loses Me as CH₄; and in this step H₂O₂ puts one oxygen into the grafted atom's bond to Me", "equation": "O–InMe₂* + H₂O₂ → O–InMe(OMe)* + H₂O", "notation": "A star marks what is bound to the surface. The atoms before a grafted atom count the surface's hydrogens that its ligands have taken, and it may be bonded to more. Me is methyl.", "molecules": ["InMe₃, trimethylindium (TMIn)", "H₂O₂, hydrogen peroxide"], "structure_from": "r²SCAN+rVV10 in our DFT code relaxed it, after a search with a learned potential. In that functional the step's energy is -3.32 eV, where a negative one is downhill. That doesn't show that the step occurs, and the product may have lower forms.", "series": ["Core levels after a step on several surfaces: first InMe₃ binds at X–H and loses Me as CH₄; and in this step H₂O₂ puts one oxygen into the grafted atom's bond to Me, changing the surface", "Core levels after a step on hydroxylated bixbyite In₂O₃(111), with 3.4 bridging OH per nm²: first InMe₃ binds at O–H and loses Me as CH₄; and in this step a molecule puts one oxygen into the grafted atom's bond to Me, changing the molecule"], "slab": "The slab was cut from the bulk crystal, with 3 trilayers, of which the lowest is held. Water was split on it, at places that were sought with the learned potential PET-MAD and ranked in r²SCAN+rVV10. Its back has the same ending, which is held too. Here its cell has 79 O, 49 In, 17 H and 2 C in all, on 1.78 nm², which makes 0.56 of the added species per nm².", "definition": "A binding energy is the energy that takes one electron out of that atom's core shell, with the other electrons relaxed and the nuclei held, as in the main line of an X-ray photoelectron spectrum (XPS). It counts from the clean face's vacuum level, with the substrate's own lines held where they are on the clean face, as spectra are aligned in practice. A measured spectrum counts from the sample's Fermi level, and so lies several eV lower, so it's the distances between the lines here, the substrate's included, that compare with one. A shift is this line less the other, so that a positive one is a higher binding energy. Its initial-state part is the change in the depth of the shell's Kohn–Sham level without a hole, and its final-state part is the rest, which is negative where the hole is better screened. Satellites, multiplets and vibrations are left out.", "method": "Plane-wave PAW DFT in VASP 6.6.1, in r²SCAN, HSE06 and PBEsol, all on that one structure, with a cutoff of 450 eV, real-space projectors, Gaussian smearing of 0.05 eV, the Γ point, and the Coulomb kernel cut off across the vacuum. The PAW files are O, In_d, H and C. Each energy is the difference of two self-consistent total energies, with and without the hole (ΔSCF). The hole is spherical and has no spin, and the rest of the core is frozen. The runs have no spin. The electron leaves the slab. Our own classical correction turns the thin slab, with a hole in every cell, into a thick solid with one hole. It treats the hole as a charge in a layered dielectric (after Komsa and Pasquarello, Phys. Rev. Lett. 110, 095505, 2013), whose permittivity is the slab's own answer to a field in r²SCAN. With a hole the bands' fillings are held, with few or no empty bands, so VASP's warnings of too few bands and of their order are expected. The energy is minimised until a step gains under 3 meV, or for at most 16 steps (twice, if those still gain over 30), in PBEsol from the ground state's orbitals, and then in each other functional from the last one's. That aims at the state which grows out of the ground state, though where the hole pulls an empty level down, electrons can drift into it. Charges are Bader's, from critic2, and count the hole's own. They're only a rough guide to a shift, since a hole makes its atom's basin swell, and the border between two atoms of one element moves easily. So a species' gain of Bader electrons overstates what the hole draws from the slab, most of all where its atom is bonded to the surface. A bond here is a distance within about 0.4 Å of the sum of two covalent radii.", "scale": "The calculation gives only differences, so each functional is made to match one measured line of each element, which no shift depends on: In 3d5/2 at 443.9 eV from the Fermi level in indium (as given by the X-Ray Data Booklet), with HSE06 made to match r²SCAN on InMe3 gas instead; O 1s at 539.9 eV in H2O gas (as given by Ozaki et al., 2016); C 1s at 290.84 eV in CH4 gas (as given by Wang and Chong, 2025). ", "known_errors": "Our lab check was on OH, water and small molecules on oxides, half of them on TiO₂. r²SCAN missed 14 measured shifts between two lines of one element in one sample by 0.30 eV on average, or 11% of their mean size (HSE06 by 0.31 eV and PBEsol by 0.29 eV), and by 1.1 at most, and had the right sign in 14 of the 14 of 0.2 eV or more. It missed 4 distances between lines of unlike elements by 0.34 eV on average, or 0.16% (HSE06 by 0.26 eV and PBEsol by 0.53 eV), and by 0.5 at most. That met our own marks. It had no case like this one, with such a species on this sort of substrate, so these values' errors may be larger. The scale of In is set in a metallic crystal, and carries over to other materials less well. On such scales r²SCAN's binding energies of gases were off from measurements by -0.1 to +0.1 eV for Sn, -1.2 to -0.3 eV for Ti, -1.1 to -0.3 eV for Cr, +0.3 to +0.4 eV for Fe and +0.2 to +0.9 eV for Co (at most 0.3%), and no other element was tested. A distance between such a line and another element's has that error too, and shifts between like compounds should be surer. On the molecules by which we chose the PAW files, r²SCAN's shifts differed on average from those of all-electron PySCF, whose whole core relaxes, by 0.04 eV for In (2%; 3 molecules; 0.08 eV in the final-state part alone), 0.03 eV for O (2%; 8 molecules; 0.05 eV in the final-state part alone) and 0.05 eV for C (1%; 10 molecules; 0.03 eV in the final-state part alone). In tests on a few insulators and semiconductors, a line moved by 0.03 eV on average and 0.16 at most with the holes twice as far apart, at the same coverage (21 holes, in PBEsol); by 0.03 eV on average and 0.10 at most with a thicker slab (9 holes, in PBEsol); by 0.01 eV on average and 0.08 at most with a finer k-mesh (15 holes, in PBEsol); by 0.03 eV on average and 0.13 at most with a cutoff of 600 eV and exact projectors (9 holes, in r²SCAN). Between our thin slabs of one compound, the distance of the substrate's own lines from each other varies by up to about 0.4 eV (0.7 in SrTiO₃). No shift of a surface species from a free molecule was checked against measurements, and such a one also has the error of the face's vacuum level. The lines are for this coverage, and include the field of the species in the other cells. In three PBEsol tests outside metals, a quarter of the coverage moved a line by 0.14 to 0.37 eV, or 14 to 27% of the species' change to the vacuum level. A line also depends on its structure: bonds 0.02 Å shorter moved one molecule's Hf 4f by 0.22 eV.", "doubts_on_the_structure": ["Each line's atom is described by its bonds in the structure that was used."], "substrate": {"about": "Its own lines are of a hole on one atom near the clean slab's middle, which is only 4 Å under its outermost atoms, moved by their initial-state shifts to the mean of that element's atoms there.", "binding_energy_eV": {"In 3d5/2": {"r²SCAN": 448.24, "HSE06": 448.26, "PBEsol": 448.19}, "O 1s": {"r²SCAN": 533.87, "HSE06": 533.83, "PBEsol": 534.06}}, "standard_deviation_of_those_atoms'_levels_in_r²SCAN_eV": {"In": 0.26, "O": 0.22}, "electronic_permittivity_in_the_slab's_middle_in_r²SCAN": 4.4, "change_of_the_vacuum_level_from_the_clean_face's_in_r²SCAN_eV": 0.23}, "lines": [{"line": "In 3d5/2", "atom": "In1", "which_is": "In in C2H6InO, bonded to O and C, and to 2 O of the surface", "atoms_like_it_with_itself": 1, "bond_lengths_ang": {"O": [2.07], "C": [2.13], "surface O": [2.08, 2.15]}, "height_over_the_clean_face's_outermost_heavy_atom_ang": 1.6, "binding_energy_eV": {"r²SCAN": 449.22, "HSE06": 449.25, "PBEsol": 449.18}, "shifts": [{"from": "the substrate's own line", "eV": {"r²SCAN": 0.97, "HSE06": 1.0, "PBEsol": 0.99}, "initial-state_part_in_r²SCAN_eV": 0.59, "final-state_part_in_r²SCAN_eV": 0.38}, {"from": "free InMe3's In bonded to 3 C", "eV": {"r²SCAN": -1.28, "HSE06": -1.24, "PBEsol": -1.32}, "initial-state_part_in_r²SCAN_eV": -0.28, "final-state_part_in_r²SCAN_eV": -1.0}], "in_r²SCAN": {"bader_charge_without_and_with_the_hole_e": [1.6, 2.02], "species'_gain_of_bader_electrons_with_the_hole": 0.28, "correction_for_the_hole's_images_already_included_eV": 2.08}}, {"line": "O 1s", "atom": "O2", "which_is": "O in C2H6InO, bonded to C and In", "atoms_like_it_with_itself": 1, "bond_lengths_ang": {"C": [1.42], "In": [2.07]}, "hydrogen_bonds": ["accepted from O, 1.63 Å from the H"], "height_over_the_clean_face's_outermost_heavy_atom_ang": 1.8, "binding_energy_eV": {"r²SCAN": 535.35, "HSE06": 535.32, "PBEsol": 535.5}, "shifts": [{"from": "the substrate's own line", "eV": {"r²SCAN": 1.48, "HSE06": 1.49, "PBEsol": 1.44}, "initial-state_part_in_r²SCAN_eV": 0.21, "final-state_part_in_r²SCAN_eV": 1.27}, {"from": "free H2O2's O bonded to H and O", "eV": {"r²SCAN": -5.53, "HSE06": -5.58, "PBEsol": -5.47}, "initial-state_part_in_r²SCAN_eV": -2.79, "final-state_part_in_r²SCAN_eV": -2.74}], "in_r²SCAN": {"bader_charge_without_and_with_the_hole_e": [-1.21, -0.71], "species'_gain_of_bader_electrons_with_the_hole": 0.19, "correction_for_the_hole's_images_already_included_eV": 2.13}}, {"line": "C 1s", "atom": "C3", "which_is": "C in C2H6InO, bonded to 3 H and O", "atoms_like_it_with_itself": 1, "bond_lengths_ang": {"H": [1.1, 1.1, 1.1], "O": [1.42]}, "height_over_the_clean_face's_outermost_heavy_atom_ang": 2.5, "binding_energy_eV": {"r²SCAN": 290.49, "HSE06": 290.51, "PBEsol": 290.44}, "shifts": [{"from": "free InMe3's C bonded to 3 H and In", "eV": {"r²SCAN": 1.14, "HSE06": 1.12, "PBEsol": 0.96}, "initial-state_part_in_r²SCAN_eV": 1.31, "final-state_part_in_r²SCAN_eV": -0.17}], "in_r²SCAN": {"bader_charge_without_and_with_the_hole_e": [0.51, -0.57], "species'_gain_of_bader_electrons_with_the_hole": 0.13, "correction_for_the_hole's_images_already_included_eV": 2.2}}, {"line": "C 1s", "atom": "C4", "which_is": "C in C2H6InO, bonded to 3 H and In", "atoms_like_it_with_itself": 1, "bond_lengths_ang": {"H": [1.09, 1.09, 1.09], "In": [2.13]}, "height_over_the_clean_face's_outermost_heavy_atom_ang": 2.9, "binding_energy_eV": {"r²SCAN": 288.73, "HSE06": 288.79, "PBEsol": 288.83}, "shifts": [{"from": "free InMe3's C bonded to 3 H and In", "eV": {"r²SCAN": -0.62, "HSE06": -0.6, "PBEsol": -0.65}, "initial-state_part_in_r²SCAN_eV": 0.31, "final-state_part_in_r²SCAN_eV": -0.93}], "in_r²SCAN": {"bader_charge_without_and_with_the_hole_e": [-0.35, -1.19], "species'_gain_of_bader_electrons_with_the_hole": 0.2, "correction_for_the_hole's_images_already_included_eV": 2.23}}, {"line": "O 1s", "atom": "O5", "which_is": "surface O bonded to H and In, and to In of the species", "atoms_like_it_with_itself": 1, "bond_lengths_ang": {"H": [0.96], "In": [2.2], "species In": [2.15]}, "height_over_the_clean_face's_outermost_heavy_atom_ang": 0.8, "binding_energy_eV": {"r²SCAN": 535.94, "HSE06": 535.92, "PBEsol": 535.94}, "shifts": [{"from": "the substrate's own line", "eV": {"r²SCAN": 2.07, "HSE06": 2.09, "PBEsol": 1.89}, "initial-state_part_in_r²SCAN_eV": 0.81, "final-state_part_in_r²SCAN_eV": 1.26}], "in_r²SCAN": {"bader_charge_without_and_with_the_hole_e": [-1.27, -0.81], "correction_for_the_hole's_images_already_included_eV": 1.97}}, {"line": "In 3d5/2", "atom": "In6", "which_is": "surface In bonded to 5 O", "atoms_like_it_with_itself": 1, "bond_lengths_ang": {"O": [2.09, 2.12, 2.13, 2.17, 2.28]}, "height_over_the_clean_face's_outermost_heavy_atom_ang": -1.5, "binding_energy_eV": {"r²SCAN": 448.75, "HSE06": 448.81, "PBEsol": 448.67}, "shifts": [{"from": "the substrate's own line", "eV": {"r²SCAN": 0.51, "HSE06": 0.55, "PBEsol": 0.49}, "initial-state_part_in_r²SCAN_eV": 0.47, "final-state_part_in_r²SCAN_eV": 0.04}], "in_r²SCAN": {"bader_charge_without_and_with_the_hole_e": [1.88, 2.28], "correction_for_the_hole's_images_already_included_eV": 1.72}}, {"line": "O 1s", "atom": "O7", "which_is": "surface O bonded to 3 In, and to In of the species", "atoms_like_it_with_itself": 1, "bond_lengths_ang": {"In": [2.17, 2.23, 2.33], "species In": [2.08]}, "height_over_the_clean_face's_outermost_heavy_atom_ang": -0.4, "binding_energy_eV": {"r²SCAN": 534.22, "HSE06": 534.18, "PBEsol": 534.41}, "shifts": [{"from": "the substrate's own line", "eV": {"r²SCAN": 0.35, "HSE06": 0.36, "PBEsol": 0.35}, "initial-state_part_in_r²SCAN_eV": 0.23, "final-state_part_in_r²SCAN_eV": 0.12}], "in_r²SCAN": {"bader_charge_without_and_with_the_hole_e": [-1.28, -0.81], "correction_for_the_hole's_images_already_included_eV": 1.87}}], "agreement_of_the_functionals": {"shifts_whose_sign_they_agree_on": 9, "shifts_whose_sign_they_disagree_on": 0, "their_mean_span": "0.09 eV, or 6% of the shifts' mean size"}, "clean_face's_top_atoms'_binding_energies_in_r²SCAN_eV": ["O bonded to H and 2 In, 0.0 Å deep: 535.39", "In bonded to 6 O, 1.2 Å deep: 448.66", "O bonded to H and 3 In, 0.3 Å deep: 536.43", "O bonded to 3 In, 0.8 Å deep: 533.67", "In bonded to 5 O, 1.3 Å deep: 448.44", "O bonded to 4 In, 2.2 Å deep: 533.57", "O bonded to 4 In, 1.9 Å deep: 534.00", "In bonded to 5 O, 1.7 Å deep: 448.78"], "structure": {"about": "In Å, with z along the outward normal. The atoms with lines are numbered, and the rest of the species and the slab's nearest atoms follow.", "cell_ang": [[14.324, 0.0, 0.0], [-7.162, 12.405, 0.0], [0.0, 0.0, 24.0]], "atoms": ["In1 0.00 0.00 0.00", "O2 0.97 1.81 0.25", "C3 0.29 2.88 0.89", "C4 0.03 -1.65 1.36", "O5 -1.90 0.62 -0.81", "In6 -5.13 0.88 -3.08", "O7 0.49 -0.24 -2.00", "H 1.00 3.69 1.10", "H -0.15 2.57 1.84", "H -0.51 3.29 0.25", "H -0.98 -1.83 1.72", "H 0.38 -2.52 0.81", "H 0.69 -1.44 2.20", "H -2.17 1.49 -0.48", "H 1.75 2.47 -1.02", "O -6.94 0.00 -2.50", "O -3.19 1.53 -3.63", "O -5.39 0.85 -5.20", "In 2.07 0.78 -3.09", "O -5.25 2.93 -2.39", "In -1.28 0.99 -2.89", "In 0.30 -2.15 -3.14", "O -4.72 -1.35 -3.37", "O 2.06 2.73 -1.95", "O -1.36 3.11 -2.34", "O 2.17 -1.15 -4.02", "O -1.53 -0.94 -3.81", "O 0.41 1.75 -4.04", "O 3.79 -0.20 -1.90", "In -6.87 -1.93 -3.32", "In -3.48 1.98 -5.75", "O 1.84 -3.31 -2.24", "In -3.31 3.75 -2.81", "In -4.82 -1.13 -5.85", "H 3.83 -0.05 -0.95"]}, "run_times": ["the ground state of a slab in VASP, in PBEsol and then r²SCAN and then HSE06, with its answer to a field (147 atoms): 4,673 s on 16 vCPUs (AMD EPYC).", "a core hole of a slab in VASP, in PBEsol and then r²SCAN and then HSE06, 7 runs (147 atoms): 2,033 to 4,758 s each on 16 vCPUs (AMD EPYC, Intel Xeon)."]}